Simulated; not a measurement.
{"formula": "SrPdSn", "space_group": "P-62m", "property": "electric field gradients and quadrupole couplings", "method": {"name": "r²SCAN", "program": "our DFT code", "known_error": "In our tests on 74 crystals, 83 quadrupole couplings of various elements lay typically 10% from the measured ones, and within 25% four times in five, though small ones can be far off."}, "notes": ["The gradients are for atoms at rest. Vzz is the tensor's principal value of largest size. A coupling is the size of eQVzz/h, for the isotope's tabulated quadrupole moment Q (Stone, IAEA, INDC(NDS)-0833, 2021). A site's number counts its element's sites in the structure's order.", "Spin–orbit coupling is left out, which can move the gradients at and beside Sn. In our tests it moved some heavy elements' by next to nothing, and Bi's in Bi₂Se₃ by over half."], "caution": "Some of these results are doubtful; see the notes after them.", "values": {"sites": {"Sr": {"Vzz_1e21_V_per_m2": 3.48, "asymmetry": 0.81, "isotope": "87Sr", "quadrupole_coupling_size_MHz": 25.6, "highest_NQR_line_MHz": 4.04}, "Pd1": {"Vzz_1e21_V_per_m2": -1.1, "asymmetry": 0.0, "Vzz_axis": "along c", "isotope": "105Pd", "quadrupole_coupling_size_MHz": 17.6, "highest_NQR_line_MHz": 5.27}, "Pd2": {"Vzz_1e21_V_per_m2": 16.2, "asymmetry": 0.0, "Vzz_axis": "along c", "isotope": "105Pd", "quadrupole_coupling_size_MHz": 259, "highest_NQR_line_MHz": 77.8}, "Sn": {"Vzz_1e21_V_per_m2": 9.92, "asymmetry": 0.46}}}, "structure": {"cell": {"a": 7.631, "c": 4.374}, "sites": [["Sr", "3f", 0.4143, 0, 0], ["Pd", "1a", 0, 0, 0], ["Pd", "2d", "1/3", "2/3", 0.5], ["Sn", "3g", 0.7568, 0, 0.5]], "relaxed_in": "r²SCAN", "starting_structure": "a calculated one from the Alexandria database"}, "ground_state": {"method": "r²SCAN", "program": "our DFT code", "energy_above_hull_meV_per_atom": 57, "magnetic_order": "none"}, "notes_on_the_results": {"notes": ["By Löwdin's projections, Pd1's d orbitals hold 9.31 electrons, and dxy + dx²−y² − (dxz + dyz)/2 − dz² is +0.13, with z along the axis of Vzz; Pd2's d orbitals hold 9.45 electrons, and dxy + dx²−y² − (dxz + dyz)/2 − dz² is 0.00, with z along the axis of Vzz. These counts move charge from anions to cations, so they compare only between sites with like neighbours, and to about 0.03 electron. A positive imbalance makes Vzz more positive, but uneven p orbitals, which aren't counted, often outweigh it.", "The gradient at Pd1 and Pd2 is what is left of large parts that cancel. In our repeats of gradients over 0.3 × 10²¹ V/m² that passed our other checks, our DFT code's and VASP's sizes differed by over a quarter at 3 of 36 sites of Pd and 12 of 55 of Pt.", "At Sr and Sn, a coarser mesh of k-points may change the gradient by up to a quarter, or by 0.04 × 10²¹ V/m² where it is small.", "Where the asymmetry is near 1, Vzz's sign and axis say little.", "The remaining notes are on the crystal's structure and ground state.", "The crystal lies 57 meV per atom above another structure of this formula, one from Alexandria in space group P2_1/c."]}, "run_times": {"this_property": ["Our DFT code, r²SCAN single point with electric field gradients (9 atoms, 2,299 k-points): 11 s on 16 vCPUs (AMD EPYC).", "Our DFT code, r²SCAN single point with electric field gradients (9 atoms, 1,215 k-points): 63 s on 4 vCPUs (Intel Xeon).", "Our DFT code, r²SCAN single point (9 atoms, 588 k-points): 47 s on 4 vCPUs (Intel Xeon).", "Together these used 10 vCPU-minutes."]}}